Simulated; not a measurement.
{"step": "Ni(iPr-dad)2* → Ni(iPr-dad)* + iPr-dad*", "covered_by": "Cl*, 6 in the cell, or 3.9 a nm²", "abbreviations": {"iPr-dad": "1,4-diisopropyl-1,4-diazabutadiene, C8H16N2"}, "face": "NiSi(111)", "about": "Part of a network of reactions for the thermal atomic layer deposition of NiSi on itself. The slab was cut from the crystal at rev-vdW-DF2's lattice (a = 5.156, b = 3.364, c = 5.600 Å), and is 8.2 Å thick, with its lowest 57% of atoms held and Ni and Si outermost. In rev-vdW-DF2 it had the lowest surface energy, by only 1 to 3%, of 39 endings of 9 low-index faces that aren't polar, each in its smallest cell, at chemical potentials midway between those of the film's equilibria with its two neighbouring solids. In rev-vdW-DF2's tests of this slab with Cl, CO and an adatom, a finer k-mesh than the energies' moved an energy of adsorption by up to 0.01 eV (0.8%), a wider cell (where the site was the same) by 0.009 eV (0.7%), and more held layers by 0.03 eV (2.3%), where the percentages are of those energies' mean size.", "method": "Plane-wave PAW DFT in our DFT code. rev-vdW-DF2 made the structures and vibrations, from starts that learned potentials proposed, and r²SCAN+rVV10, optB88-vdW and RPBE are single points on those structures. optB88-vdW is close kin to rev-vdW-DF2, so their agreement shows little. RPBE has no dispersion, so it binds large fragments too weakly, to the slab and to each other. A star marks what is adsorbed. Energies are electronic, with no zero-point energy unless they say so. PET-MAD ran with D3 dispersion. The slab is Ni56Si64, with its lowest 68 atoms held, in a cell of 1.54 nm² by 30 Å, with a dipole correction. Its k-mesh is 2×2 shifted for structures and 3×3 shifted for energies, which are extrapolated from a Gaussian smearing of 0.2 eV. Each energy had a search for lower electronic states. rev-vdW-DF2's also tested for a magnet, and the other methods have spin only where it found one. In a bond or a structure the slab's atoms are marked (s) and the layer's (l), and z is from the slab's highest atom under the layer alone. Atoms count as bonded within 1.22 times the sum of their covalent radii plus 0.1 Å, and hollows of different stacking aren't told apart. Wavenumbers are with the slab held still, so by the reduced mass the stretch of a bond to one of its atoms is too low, by up to about half where that atom is much the lighter. The layer is held still too, so the stretch of a heavy atom's bond to one of its light atoms can be several times too low. The layer's copies are spectators, and whatever the equation names is added to them. Every structure has that same count, which stay whole on the slab but are arranged anew, and its energy is taken against the layer alone, as its own search arranged it, which needn't be the lowest way. What is added can squeeze the spectators into the rest of a small cell, which can cost more than on a wide face at this coverage. Only a metal atom that is added, bare or in a complex, may bond to spectators, and not if one of its ligands is their like. Any other bond to one counts as another species, and so as another step. Whether such a layer would form, or last at a process's temperature, isn't tested here. Each reactant and product is at its lowest found, in a cell of its own with the whole layer. But Ni(iPr-dad)2* was sought by landing the free molecule, so a lower form may lie behind a barrier. A path may pass through such a form, and the values still count from the given one.", "the_layer_alone_in_rev-vdW-DF2": {"copies_by_their_bonds": {"Cl to 1 Si": 6}}, "search": "The learned potential PET-MAD began 32 scans, tried tops in 112 further arrangements of the spectators, and refined the lowest. DFT tried 2 of its lowest paths, and a lower one may exist. Moves between sites, of the spectators too, are taken to be faster than the step.", "known_errors": ["Against 15 barriers of small molecules on Ru, Rh, Ir and NiAl, derived from measurements (three are those of functionals that match molecular beams, one of them RPBE), the mean absolute error was 0.41 eV (46% of the mean size) in rev-vdW-DF2, 0.50 (55%) in r²SCAN+rVV10, 0.35 (39%) in optB88-vdW and 0.16 (18%) in RPBE. On average rev-vdW-DF2 put the 7 from the gas 0.56 eV (77%) too low, the 5 splittings on the surface 0.29 eV (31%) too low and the 3 recombinations 0.28 eV (22%) too high. In rev-vdW-DF2, 29 differences between them of over 0.2 eV (0.87 on average) were 58% off, and 86% had the right sign. So rev-vdW-DF2 missed our pass mark (0.2 eV and 25%, with differences under 50% off and 85% right in sign). RPBE met it. Trends between faces are barely tested. No measured case had a halogen, a precursor or a large ligand, or was on Mo or a silicide.", "In all 26 whole reactions that were checked against tabulated enthalpies (of metal halides, carbonyls and RuO₄), all four methods put the way from the gaseous precursor to the film too far uphill, by a mean 1.6 to 1.9 eV a molecule (47% to 57% of the mean size). Their spread doesn't show this error, and how it's shared among the steps is unknown.", "That check is of clean faces. Among spectators only two values were checked, water's binding among O on Ru and CO's barrier to burning among O on Rh (with 0.44 of a layer, against the measured 0.5), and the mean absolute error was 0.18 eV (20% of the mean size) in rev-vdW-DF2, 0.33 (37%) in r²SCAN+rVV10, 0.18 (21%) in optB88-vdW and 0.27 (30%) in RPBE. These are too few for a pass.", "A lower arrangement may exist. A fragment that is no step's reactant has seldom had such a start.", "Of 161 random states and tops on covered faces, a search twice as long from another seed found one lower by over 0.1 eV for 29 (18%), by 1.12 eV at most, and only a higher one for 25. It found one for 1 of the 2 that had none.", "In 14 random cases with no spin in the narrower cells, VASP's r²SCAN+rVV10 gave the saddles' heights over their two ends within 0.008 eV of this program's on average (1.0% of their mean size), and 0.04 eV at worst."], "outcome": "The top is a saddle that was converged on DFT's forces, with a negative curvature along its mode. DFT relaxations from its two sides gave the structures before and after it. Those could stop at 0.05 eV/Å, so either may be a shelf and no true minimum.", "top_above_the_reactants_eV": {"covered": {"rev-vdW-DF2": 1.82, "r²SCAN+rVV10": 1.56, "optB88-vdW": 1.68, "RPBE": 1.69, "range": "0.26 eV, 15% of their mean size (0.26 eV without RPBE)"}}, "top_above_the_free_molecule_eV": {"covered": {"rev-vdW-DF2": 0.42, "r²SCAN+rVV10": 0.07, "optB88-vdW": -0.06, "RPBE": 1.95, "range": "2.01 eV, 322% of their mean size (0.48 eV without RPBE)", "signs": "differ"}, "clean": {"rev-vdW-DF2": -1.93, "r²SCAN+rVV10": -2.17, "optB88-vdW": -2.13, "RPBE": 0.63}}, "rise_of_the_top_from_the_clean_face_eV": {"rev-vdW-DF2": 2.35, "r²SCAN+rVV10": 2.25, "optB88-vdW": 2.07, "RPBE": 1.31, "range": "1.04 eV, 52% of their mean size (0.28 eV without RPBE)", "signs": "agree"}, "rates": {"about": "By transition-state theory, at kT/h over the highest in free energy of the top and the two sides, with no tunnelling, diffusion or count of equivalent paths. Where two fragments meet, a constant is per site, and is to be multiplied by both coverages. The adsorbate's atoms vibrate harmonically on a rigid slab, with imaginary modes and those under 50 cm⁻¹ raised to that, which understates the entropy of what is loosely bound. They leave out the layer's own vibrations and the entropy of its arrangements. The products apart have no energy here, so no rise to them is counted.", "°C": [200, 300, 400], "forward": {"rev-vdW-DF2_zero_point_change_to_the_top_eV": -0.08, "rev-vdW-DF2_prefactor_over_the_top_at_300_°C_per_s": "3.5e+13", "log10_rate_constant_per_s": {"rev-vdW-DF2": [-5.0, -1.7, 0.6], "r²SCAN+rVV10": [-2.4, 0.5, 2.5], "optB88-vdW": [-3.6, -0.5, 1.6], "RPBE": [-3.7, -0.6, 1.6], "range": [2.6, 2.2, 1.9], "range_without_RPBE": [2.6, 2.2, 1.9]}}, "from_the_gas": {"about": "Of an ideal gas that is trapped at every collision, and then either leaves or takes this step, on 15 sites a nm². It assumes a free way to where the path begins, which may be a ready hole in the layer, so the real chance may be orders of magnitude lower.", "collisions_per_site_and_s_at_10_Pa": [4400.0, 4000.0, 3700.0], "log10_chance_per_collision_if_the_way_in_is_free": {"rev-vdW-DF2": [-10.3, -9.3, -8.6], "r²SCAN+rVV10": [-6.6, -6.2, -5.9], "optB88-vdW": [-5.2, -5.1, -5.0], "RPBE": [-26.5, -22.7, -20.0], "range": [21.3, 17.6, 15.0], "range_without_RPBE": [5.1, 4.2, 3.6]}}}, "in_rev-vdW-DF2": {"apart": {"Ni(iPr-dad)2*": "it lies clear of the slab"}, "along_the_path": {"before": {"eV_against_the_top_on_the_structures_mesh": -1.58, "parting_Ni1–N12_Å": 1.9, "bonded": "it lies clear of the slab"}, "top": {"eV_against_the_top_on_the_structures_mesh": 0.0, "parting_Ni1–N12_Å": 2.91, "bonded": "it lies clear of the slab; Ni to a spectator's Cl"}, "after": {"eV_against_the_top_on_the_structures_mesh": -0.14, "parting_Ni1–N12_Å": 3.98, "bonded": "it lies clear of the slab; Ni to a spectator's Cl (×2)"}}, "at_the_top": {"bonds_to_the_slab_Å": "none, and the nearest contact is 2.92 Å", "own_bonds_Å": {"C2–C6": 1.53, "C6–C8": 1.53, "C6–N12": 1.47, "N12–C13": 1.28, "C13–C15": 1.48, "C15–N17": 1.27, "N17–C18": 1.46, "C18–C20": 1.53, "C18–C24": 1.53, "C28–C32": 1.53, "C32–C34": 1.53, "Ni1–N38": 1.96, "C32–N38": 1.48, "N38–C39": 1.3, "C39–C41": 1.44, "Ni1–N43": 1.92, "C41–N43": 1.3, "N43–C44": 1.47, "C44–C46": 1.52, "C44–C50": 1.53}, "bader_charge_e": 0.76, "bader_charges_e": {"Ni1": 0.82, "C2": 0.01, "C6": 0.34, "C8": 0.03, "N12": -1.07, "C13": 0.67, "C15": 0.68, "N17": -1.08, "C18": 0.35, "C20": 0.01, "C24": 0.02, "C28": 0.01, "C32": 0.33, "C34": 0.02, "N38": -1.06, "C39": 0.58, "C41": 0.57, "N43": -1.07, "C44": 0.34, "C46": 0.02, "C50": 0.01}, "work_function_eV": {"the_layer_alone": 5.44, "with_it": 3.72}, "moment_of_the_cell_μB": 1.13, "wavenumbers_cm-1": "91i 37 40 47 53 57 61 62 68 72 75 84 88 90 97 103 112 116 141 147 153 166 186 207 220 231 234 237 239 249 257 266 276 280 294 317 321 356 364 370 375 382 412 443 455 472 485 503 518 555 578 685 698 788 820 829 846 865 881 892 894 901 906 907 909 922 923 925 930 937 969 972 991 1011 1048 1096 1097 1107 1113 1115 1119 1130 1132 1146 1151 1151 1159 1251 1261 1272 1291 1296 1306 1310 1317 1333 1336 1339 1343 1343 1347 1358 1362 1363 1366 1377 1379 1413 1419 1422 1423 1426 1430 1435 1439 1439 1442 1444 1445 1449 1452 1455 1456 1470 1564 1609 1677 2883 2890 2916 2920 2932 2934 2934 2938 2940 2941 2942 2943 2947 2950 2999 2999 3002 3006 3008 3009 3011 3012 3013 3020 3021 3023 3023 3028 3029 3033 3048 3050", "to_the_nearest_spectators_Å": ["Ni1–Cl(l) 2.25", "H31–Cl(l) 2.61", "Ni1–Cl(l) 2.69"], "structure_Å": "Ni1 0.00 0.00 3.71; C2 -4.58 0.84 4.83; H3 -4.84 1.91 4.81; H4 -5.22 0.35 5.58; H5 -4.82 0.43 3.84; C6 -3.09 0.69 5.15; H7 -2.53 1.30 4.42; C8 -2.76 1.23 6.55; H9 -3.29 0.65 7.31; H10 -3.06 2.28 6.64; H11 -1.68 1.15 6.75; N12 -2.50 -0.65 5.05; C13 -3.28 -1.66 4.98; H14 -4.38 -1.57 4.98; C15 -2.81 -3.06 4.88; H16 -3.61 -3.81 5.04; N17 -1.61 -3.38 4.59; C18 -1.24 -4.78 4.43; H19 -0.29 -4.89 4.99; C20 -2.23 -5.84 4.93; H21 -2.50 -5.67 5.99; H22 -1.77 -6.83 4.85; H23 -3.15 -5.86 4.33; C24 -0.93 -4.98 2.94; H25 -0.54 -5.99 2.76; H26 -1.85 -4.86 2.35; H27 -0.20 -4.24 2.59; C28 1.01 3.79 3.14; H29 1.59 4.21 3.97; H30 1.67 3.10 2.58; H31 0.73 4.61 2.47; C32 -0.24 3.07 3.63; H33 -0.82 2.74 2.76; C34 -1.13 4.00 4.47; H35 -2.06 3.50 4.77; H36 -0.60 4.35 5.37; H37 -1.38 4.88 3.86; N38 0.14 1.84 4.35; C39 0.86 1.93 5.43; H40 1.13 2.88 5.90; C41 1.39 0.69 5.93; H42 2.03 0.65 6.82; N43 1.10 -0.38 5.24; C44 1.65 -1.68 5.67; H45 2.63 -1.48 6.15; C46 1.85 -2.57 4.45; H47 2.24 -3.55 4.75; H48 2.56 -2.12 3.74; H49 0.89 -2.72 3.94; C50 0.70 -2.30 6.70; H51 -0.29 -2.43 6.26; H52 1.09 -3.28 7.01; H53 0.62 -1.66 7.59; Cl(l) -1.45 0.04 1.99; Cl(l) 0.79 7.17 1.98; Cl(l) 2.10 0.41 2.09"}}, "notes": ["Ni(iPr-dad)2* is bound differently on the clean face (Ni to 1 Si; N to 1 Si (×2); C to 1 Si), so the two faces' values are of unlike states.", "The two faces' tops are bound in unlike ways, so their difference includes a change of path.", "In RPBE the reactant lies above the free molecule at this structure, so barriers and rates from that state mean little there."], "doubts": ["Some of these results are doubtful; see the notes after them."], "notes_on_the_results": {"doubts": ["Ni(iPr-dad)2* has no bond to the surface, but a Bader charge of +0.54 e in rev-vdW-DF2. The energy of such a transfer of charge depends on the cell's area, and these functionals tend to overstate it."]}, "run_times": ["a search for a fragment's layers with the learned potential PET-MAD (144 atoms): 4,273 s on 16 vCPUs (AMD EPYC).", "anneals by molecular dynamics, and relaxations with a learned potential, and not DFT (126 atoms): 95 s on one shared H100.", "relaxations with a learned potential, and not DFT (126 atoms): 1 s on one shared H100.", "rev-vdW-DF2 relaxation of a slab in our DFT code, 4 runs (126 atoms): 115 to 250 s each on 16 vCPUs (AMD EPYC, Intel Xeon).", "rev-vdW-DF2 single point on a slab in our DFT code, with a search for lower electronic states, 4 runs (126 to 179 atoms): 69 to 1,342 s each on 16 vCPUs (AMD EPYC, Intel Xeon).", "a search for a fragment's poses with the learned potential PET-MAD (173 atoms): 2,710 s on 16 vCPUs (Intel Xeon).", "a search for a step's saddles with the learned potential PET-MAD, 2 runs (173 to 179 atoms): 6,214 to 7,038 s each on 16 vCPUs (AMD EPYC, Intel Xeon).", "a search for a fragment's poses among spectators with the learned potential PET-MAD (179 atoms): 1,022 s on 16 vCPUs (Intel Xeon).", "rev-vdW-DF2 search for a saddle and its ends in our DFT code, with the learned potential PET-MAD choosing the steps, 2 runs (179 atoms): 3,341 to 4,093 s each on 16 vCPUs (AMD EPYC, Intel Xeon).", "r²SCAN+rVV10 single point on a slab in our DFT code, with a search for lower electronic states (126 atoms): 600 s on 16 vCPUs (Intel Xeon).", "optB88-vdW single point on a slab in our DFT code, with a search for lower electronic states (126 atoms): 192 s on 16 vCPUs (Intel Xeon).", "RPBE single point on a slab in our DFT code, with a search for lower electronic states (126 atoms): 120 s on 16 vCPUs (AMD EPYC).", "r²SCAN+rVV10 single point on a slab in our DFT code, with a search for lower electronic states, 2 runs (179 atoms): 538 to 901 s each on 32 vCPUs (AMD EPYC).", "optB88-vdW single point on a slab in our DFT code, with a search for lower electronic states, 2 runs (179 atoms): 339 to 425 s each on 32 vCPUs (AMD EPYC).", "RPBE single point on a slab in our DFT code, with a search for lower electronic states, 2 runs (179 atoms): 255 to 265 s each on 32 vCPUs (AMD EPYC).", "rev-vdW-DF2 force constants of an adsorbate by finite differences in our DFT code, 18 runs (179 atoms): 1,268 to 6,044 s each on 16 vCPUs (AMD EPYC, Intel Xeon).", "rev-vdW-DF2 single point on a slab in our DFT code, with a search for lower electronic states (179 atoms): 358 s on 32 vCPUs (AMD EPYC)."]}